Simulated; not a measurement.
{"formula": "Pd2SnO6", "space_group": "C2/m", "property": "orbital make-up of the electronic states", "method": {"name": "r²SCAN+rVV10, with Löwdin's projections of the states", "program": "our DFT code", "known_error": "In our tests on 61 crystals, our DFT code and VASP agreed within 0.05 eV on a centre and 1 point on a share nine times in ten, but another choice of orbitals often changes a share by 10 to 60% of itself, and typically moves a centre by 0.1 eV, or by 0.3 for an early metal's d and 0.7 for a metal's p."}, "notes": ["Our DFT code projects the states on free atoms' orbitals, made orthogonal by Löwdin's method, and our own script averages over energy, so counts and shares are approximate.", "A shell's centre is the mean energy of the middle 80% of its filled states, over all its element's atoms, and its marks are the means around their 10% and 90% points. Its count includes its share of the bonds, so a formally empty shell has one too.", "What a shell has below the lowest energy that is counted, as in the 2s bands of N, O and F, is left out, so its count can be short.", "Energies are from the valence-band top, and states are counted down to −12 eV, or −17 for Sn 5s. A shell may have gaps between its marks, so its centre is a mean and needn't be a level. Weight in a distant band can pull a mark far out, and the centre too.", "The shares of the highest filled and the lowest empty state are means over any states that are degenerate with them. Those within 0.3 eV can differ, since a flatter band nearby can outweigh that state.", "The rest of the states lies in shells that aren't named, such as most elements' outer s, or in no orbital, as between the atoms. Most metals' empty p shells aren't projected on, so their neighbours' counts and shares take in part of that weight.", "These states are calculated without spin–orbit coupling, which would split Sn 5p.", "The remaining notes are on the crystal's structure and ground state.", "The gap of an oxide of Zn, Cd, In or tetravalent Sn in r²SCAN+rVV10 is often half the real one."], "values": {"filled_shells": {"Pd 4d": {"electrons_per_atom": 7.9, "centre_eV": -3.51, "lower_mark_eV": -6.2, "upper_mark_eV": -0.8}, "Sn 5s": {"electrons_per_atom": 0.7, "centre_eV": -6.21, "lower_mark_eV": -7.5, "upper_mark_eV": -2.6}, "Sn 5p": {"electrons_per_atom": 0.8, "centre_eV": -4.07, "lower_mark_eV": -6.2, "upper_mark_eV": -1.4}, "O 2p": {"electrons_per_atom": 4.8, "centre_eV": -3.02, "lower_mark_eV": -6.0, "upper_mark_eV": -0.7}}, "shares_within_0.3_eV_of_the_valence_band_top_percent": {"O 2p": 60, "Pd 4d": 35, "Sn 5p": 1, "the rest": 4}, "shares_within_0.3_eV_of_the_conduction_band_bottom_percent": {"Pd 4d": 46, "O 2p": 44, "Sn 5p": 1, "the rest": 9}, "shares_of_the_highest_filled_state_percent": {"O 2p": 61, "Pd 4d": 35, "Sn 5p": 1, "the rest": 4}, "shares_of_the_lowest_empty_state_percent": {"Pd 4d": 49, "O 2p": 41, "Sn 5p": 1, "the rest": 10}}, "structure": {"cell": {"a": 12.236, "b": 3.11, "c": 5.572, "beta": 93.13}, "sites": [["Pd", "4i", 0.3326, 0, 0.6604], ["Sn", "2a", 0, 0, 0], ["O", "4i", 0.1678, 0, 0.1101], ["O", "4i", 0.1716, 0, 0.5725], ["O", "4i", 0.4937, 0, 0.7544]], "relaxed_in": "r²SCAN+rVV10", "starting_structure": "a calculated one from the Alexandria database"}, "ground_state": {"method": "r²SCAN+rVV10", "program": "our DFT code", "energy_above_hull_meV_per_atom": 102, "magnetic_order": "none"}, "run_times": {"this_property": ["Our DFT code, r²SCAN+rVV10 single point with density of states (9 atoms, 320 k-points, 3,240-point k-mesh for the density of states): 19 s on 16 vCPUs (AMD EPYC)."]}}